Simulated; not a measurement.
{"step": "CH2CHCCH* → CHCHCCH* + H*", "face": "Rh(211)", "about": "Part of a network of reactions for the thermal atomic layer deposition of Rh on itself. The slab was cut from the crystal at rev-vdW-DF2's lattice (a = 3.811 Å), and is 8.4 Å thick, with its lowest 50% of atoms held. It has (111) terraces three atoms wide, between (100) steps. In rev-vdW-DF2's tests of this slab with Cl, CO and an adatom, a finer k-mesh than the energies' moved an energy of adsorption by up to 0.02 eV (1.3%), a wider cell (where the site was the same) by 0.006 eV (0.4%), and more held layers by 0.03 eV (1.7%), where the percentages are of those energies' mean size. The clean slab has no moment in rev-vdW-DF2, but r²SCAN+rVV10 has a magnetic state that is 2 meV an atom lower, which isn't used.", "method": "Plane-wave PAW DFT in our DFT code. rev-vdW-DF2 made the structures and vibrations, from starts that learned potentials proposed, and r²SCAN+rVV10, optB88-vdW and RPBE are single points on those structures. optB88-vdW is close kin to rev-vdW-DF2, so their agreement shows little, and RPBE has no dispersion, so it binds large fragments too weakly. A star marks what is adsorbed. Each fragment is alone in its cell on a clean face, where a film that grows is crowded and rough. Energies are electronic, with no zero-point energy unless they say so. The slab is Rh72, with its lowest 36 atoms held, in a cell of 1.07 nm² by 25 Å, with a dipole correction. Its k-mesh is 2×2 shifted for structures and 3×3 for energies, which are extrapolated from a Gaussian smearing of 0.2 eV. Each energy had a search for lower electronic states. rev-vdW-DF2's also tested for a magnet, and the other methods have spin only where it found one. Wavenumbers are with the slab held still, so by the reduced mass the stretch of a bond to one of its atoms is too low, by up to about half where that atom is much the lighter. Reactants and products are each at their lowest found, and apart, from runs that aren't among those timed here. Free molecules and solids were relaxed in rev-vdW-DF2 too, in cells and meshes of their own, and each method has one cutoff for them and the slab. Atoms count as bonded within 1.22 times the sum of their covalent radii plus 0.1 Å, and hollows of different stacking aren't told apart.", "search": "The learned potential PET-MAD began 18 scans and 40 guesses with the bonds half made, and refined the lowest, which it also tried at 24 other places. Another learned potential climbed from 32 copies of the lowest tops. DFT tried 4 of the lowest paths, and a lower one may exist. Moves between sites and conformers are taken to be faster than the step. One calculator jumped between all these structures, which is the likely cause of any warning on its trajectory's energy.", "known_errors": ["Against 15 barriers of small molecules on Ru, Rh, Ir and NiAl, derived from measurements (three are those of functionals that match molecular beams, one of them RPBE), the mean absolute error was 0.41 eV (46% of the mean size) in rev-vdW-DF2, 0.50 (55%) in r²SCAN+rVV10, 0.35 (39%) in optB88-vdW and 0.16 (18%) in RPBE. On average rev-vdW-DF2 put the 7 from the gas 0.56 eV (77%) too low, the 5 splittings on the surface 0.29 eV (31%) too low and the 3 recombinations 0.28 eV (22%) too high. In rev-vdW-DF2, 29 differences between them of over 0.2 eV (0.87 on average) were 58% off, and 86% had the right sign. So rev-vdW-DF2 missed our pass mark (0.2 eV and 25%, with differences under 50% off and 85% right in sign). RPBE met it. Trends between faces are barely tested. No measured case had a halogen, a precursor or a large ligand, or was on Mo or a silicide.", "A random 162 steps were searched again on PET-MAD alone, about three times as hard and from another seed. In rev-vdW-DF2 its top was over 0.1 eV lower (about 14% of a typical barrier) in 24, and that much higher in 11. Only 10 of the lower ones were converged saddles that lead to the products, and those were at most 0.5 eV lower.", "As a test of the program alone, VASP made r²SCAN+rVV10 single points on the same structures for 1099 steps of smaller fragments without spin. Its barriers differed from our DFT code's by a mean 0.004 eV (0.6% of their mean size), and by at most 0.03."], "outcome": "The top is a saddle that was converged on DFT's forces, with a negative curvature along its mode. DFT relaxations from its two sides gave the structures before and after it. Those could stop at 0.05 eV/Å, so either may be a shelf and no true minimum.", "top_above_the_reactants_eV": {"rev-vdW-DF2": 0.56, "r²SCAN+rVV10": 0.59, "optB88-vdW": 0.59, "RPBE": 0.52, "range": "0.07 eV, 12% of their mean size (0.03 eV without RPBE)"}, "top_above_the_free_molecule_eV": {"rev-vdW-DF2": -3.36, "r²SCAN+rVV10": -3.82, "optB88-vdW": -3.1, "RPBE": -1.94, "range": "1.88 eV, 62% of their mean size (0.72 eV without RPBE)", "signs": "agree"}, "reaction_energy_eV": {"rev-vdW-DF2": -0.03, "r²SCAN+rVV10": -0.13, "optB88-vdW": 0.04, "RPBE": 0.07, "range": "0.20 eV, of values near zero (0.17 eV without RPBE)", "signs": "differ"}, "rates": {"about": "By transition-state theory, at kT/h over the highest in free energy of the top and the two sides, with no tunnelling, diffusion or count of equivalent paths. Where two fragments meet, a constant is per site, and is to be multiplied by both coverages. The adsorbate's atoms vibrate harmonically on a rigid slab, with imaginary modes and those under 50 cm⁻¹ raised to that, which understates the entropy of what is loosely bound.", "°C": [200, 300, 400], "forward": {"rev-vdW-DF2_zero_point_change_to_the_top_eV": -0.13, "rev-vdW-DF2_prefactor_over_the_top_at_300_°C_per_s": "1.1e+13", "log10_rate_constant_per_s": {"rev-vdW-DF2": [8.4, 9.3, 9.9], "r²SCAN+rVV10": [8.1, 9.0, 9.7], "optB88-vdW": [8.1, 9.0, 9.7], "RPBE": [8.8, 9.6, 10.2], "range": [0.7, 0.6, 0.5], "range_without_RPBE": [0.3, 0.3, 0.2]}}, "backward": {"rev-vdW-DF2_zero_point_change_to_the_top_eV": 0.02, "rev-vdW-DF2_prefactor_over_the_top_at_300_°C_per_s": "7.5e+12", "log10_rate_constant_per_s": {"rev-vdW-DF2": [6.4, 7.5, 8.3], "r²SCAN+rVV10": [4.9, 6.4, 7.4], "optB88-vdW": [6.8, 7.9, 8.7], "RPBE": [7.8, 8.7, 9.4], "range": [2.9, 2.3, 2.0], "range_without_RPBE": [1.9, 1.5, 1.3]}}, "from_the_gas": {"about": "Of an ideal gas that is trapped at every collision, and then either leaves or takes this step, on 15 sites a nm².", "collisions_per_site_and_s_at_10_Pa": [11000.0, 10000.0, 9400.0], "log10_chance_per_collision": {"rev-vdW-DF2": [0.0, 0.0, 0.0], "r²SCAN+rVV10": [0.0, 0.0, 0.0], "optB88-vdW": [0.0, 0.0, 0.0], "RPBE": [0.0, 0.0, 0.0], "range": [0.0, 0.0, 0.0], "range_without_RPBE": [0.0, 0.0, 0.0]}}}, "in_rev-vdW-DF2": {"apart": {"CH2CHCCH*": "C to 2 Rh (×2); C to 1 Rh (×2)", "CHCHCCH*": "C to 2 Rh (×2); C to 1 Rh; C to 3 Rh", "H*": "H to 2 Rh"}, "along_the_path": {"before": {"eV_against_the_top_on_the_structures_mesh": -0.29, "parting_C6–H8_Å": 1.14, "bonded": "C to 2 Rh (×3); C to 1 Rh; H to 1 Rh"}, "top": {"eV_against_the_top_on_the_structures_mesh": 0.0, "parting_C6–H8_Å": 1.59, "bonded": "C to 2 Rh (×3); C to 1 Rh; H to 1 Rh"}, "after": {"eV_against_the_top_on_the_structures_mesh": -0.56, "parting_C6–H8_Å": 2.64, "bonded": "C to 2 Rh (×3); C to 1 Rh; H to 2 Rh"}}, "at_the_top": {"bonds_to_the_slab_Å": {"C1–Rh(s)": [2.0, 2.14], "C3–Rh(s)": [2.04, 2.23], "C4–Rh(s)": [2.24], "C6–Rh(s)": [2.02, 2.13], "H8–Rh(s)": [1.62]}, "own_bonds_Å": {"C1–H2": 1.1, "C1–C3": 1.4, "C3–C4": 1.45, "C4–H5": 1.1, "C4–C6": 1.42, "C6–H7": 1.1}, "bader_charge_e": -0.49, "bader_charges_e": {"C1": -0.23, "H2": 0.06, "C3": -0.17, "C4": -0.06, "H5": 0.05, "C6": -0.2, "H7": 0.06, "H8": 0.01}, "work_function_eV": {"clean": 5.15, "with_it": 4.63}, "d_band_centre_of_the_bonded_atoms_when_clean_eV": -1.76, "largest_move_of_a_slab_atom_Å": 0.18, "wavenumbers_cm-1": "781i 170 232 272 318 342 410 441 508 585 614 740 792 888 936 1035 1140 1222 1271 1376 1849 2983 2998 3007", "structure_Å": "C1 0.00 0.00 0.88; H2 0.34 0.26 1.89; C3 -1.22 -0.62 0.60; C4 -2.03 -1.39 1.53; H5 -1.48 -1.74 2.41; C6 -3.43 -1.63 1.53; H7 -3.85 -2.06 2.45; H8 -4.29 -0.30 1.33; Rh(s) -0.96 1.27 -0.55; Rh(s) 1.23 -0.41 -0.65; Rh(s) -1.26 -1.29 -1.32; Rh(s) -2.64 -3.02 0.11; Rh(s) -4.78 -1.21 0.07"}}, "notes": ["No barrier was sought between the gas and its adsorbed state."], "run_times": ["a search for a fragment's poses with the learned potential PET-MAD (80 atoms): 659 s on 16 vCPUs (Intel Xeon).", "a search for a step's saddles with the learned potential PET-MAD (80 atoms): 1,104 s on 16 vCPUs (AMD EPYC).", "rev-vdW-DF2 search for a saddle and its ends in our DFT code, with the learned potential PET-MAD choosing the steps, 2 runs (80 atoms): 593 to 838 s each on 16 vCPUs (AMD EPYC).", "rev-vdW-DF2 relaxation of a slab in our DFT code (72 atoms): 34 s on 16 vCPUs (AMD EPYC).", "rev-vdW-DF2 single point on a slab in our DFT code, with a search for lower electronic states, 3 runs (72 to 80 atoms): 25 to 363 s each on 16 vCPUs (AMD EPYC).", "r²SCAN+rVV10 single point on a slab in our DFT code, with a search for lower electronic states, 2 runs (72 to 80 atoms): 122 to 248 s each on 16 vCPUs (AMD EPYC, Intel Xeon).", "optB88-vdW single point on a slab in our DFT code, with a search for lower electronic states, 2 runs (72 to 80 atoms): 38 to 120 s each on 16 vCPUs (AMD EPYC, Intel Xeon).", "RPBE single point on a slab in our DFT code, with a search for lower electronic states, 2 runs (72 to 80 atoms): 29 to 76 s each on 16 vCPUs (AMD EPYC).", "searches for saddles and their ends with a learned potential, and not DFT (80 atoms): 12 s on one shared H100.", "rev-vdW-DF2 force constants of an adsorbate by finite differences in our DFT code, 2 runs (80 atoms): 447 to 552 s each on 16 vCPUs (AMD EPYC, Intel Xeon)."]}